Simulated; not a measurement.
{"formula": "VSb2O5", "space_group": "Pnma", "property": "vacancy", "of": {"defect": "Sb vacancy", "charge": 0}, "method": {"name": "r²SCAN+U (U = 1 eV on V) supercell, relaxed in a fixed cell", "program": "dft", "known_error": ""}, "notes": ["It is in an antiferromagnetic supercell of 128 atoms that repeats every 11.0 Å.", "Only the neutral defect was calculated, though in a crystal with a gap a charged one may cost less.", "The values leave out spin–orbit coupling.", "The remaining notes are on the crystal's structure and ground state.", "r²SCAN+U can choose the wrong magnetic order, or give one to a crystal that really has none.", "A U can give moments to a compound with one d electron that really has none, as it does the metal SrVO₃, and VO₂, whose ions really pair."], "caution": "Some of these results are doubtful; see the notes after them.", "values": {"formation_energy_with_its_atom_put_in_its_element_eV": 2.75, "element_as": "rhombohedral Sb (space group R-3m)", "change_of_net_moment_muB": 1.0}, "structure": {"cell": {"a": 5.511, "b": 17.935, "c": 4.875}, "sites": [["V", "4c", 0.1723, 0.25, 0.1208], ["Sb", "8d", 0.1777, 0.5891, 0.9678], ["O", "4c", 0.1586, 0.25, 0.7936], ["O", "8d", 0.0763, 0.6787, 0.7426], ["O", "8d", 0.1342, 0.0439, 0.1604]], "relaxed_in": "r²SCAN+U (U = 1 eV on V)", "starting_structure": "a measured one from the Crystallography Open Database"}, "ground_state": {"method": "r²SCAN+U", "program": "dft", "energy_above_hull_meV_per_atom": 15, "magnetic_order": "antiferromagnetic"}, "notes_on_the_results": {"notes": ["Those differ slightly, which adds to the error of any difference between the runs, and can by itself fail a check.", "A magnetic order or a slight distortion makes its Sb atoms unlike, and this is the cheapest that was calculated.", "Relaxing moves the nearest atoms: 3 O by 0.08 to 0.27 Å outwards. The distances that shorten by 0.4 Å or more, to under 3.6 Å, are 2 O–Sb from 2.57 to 1.99 Å.", "The crystal's gap in r²SCAN+U is 2.38 eV, and the vacancy leaves 4.0 empty states in it, about 1.1 eV above the valence band, and 2.0 empty states in it, about 1.5 eV above the valence band. Further empty levels lie down to about 0.3 eV under the conduction band.", "If Sb's charge in the crystal is +3, as was assumed, its vacancy leaves three holes. A U can hold them on single atoms, so relaxations were started with them on chosen atoms, and with none chosen. In the lowest, they go mainly to 1 V at 3.4 Å, 1 V at 7.0 Å and 1 V at 7.4 Å from the empty site. The moment within those atoms' spheres is 0.0 μB, against 0.7 in the crystal. Of the three starts, one ended in that state. The start on 1 V at 3.4 Å, 1 V at 3.5 Å and 1 V at 4.4 Å ended with them on 1 V at 3.4 Å, 1 V at 4.4 Å and 1 V at 7.0 Å, 0.22 eV higher. The start on 1 V at 3.4 Å, 1 V at 4.4 Å and 1 V at 4.6 Å ended with them on 1 V at 3.4 Å, 1 V at 4.4 Å and 1 V at 7.0 Å, 0.22 eV higher, and with a net moment of 3.0 μB in the cell against the lowest's 1.0. No start put a lone hole on a single anion. Other placements may be lower.", "A learned potential (PET-OMat) gave DFT its first guesses. It also pushed the atoms around this vacancy to look for other minima, and the lowest that it reached in that way led DFT to the same energy as another starting structure. Four further starting structures for DFT, on one of the sites, had a new bond between two of the vacancy's anions, or one anion moved into the empty site. Those gave no clearly lower form. Also relaxed: another Sb, at the same energy (its largest move is Sb's 0.45 Å and its shortest new contact is O–Sb at 1.99 Å); Sb from a starting structure with bonded anions, 0.11 eV higher (its largest move is O's 0.47 Å and its shortest new contact is O–Sb at 2.01 Å); Sb from a starting structure with bonded anions, 2.72 eV higher (its largest move is O's 1.08 Å and its shortest new contact is O–O at 1.47 Å).", "The crystal lies above a mixture that has elemental Sb, so Sb's chemical potential in it may be above the element's, which would raise the energy by as much."]}, "run_times": {"this_property": ["The learned potential PET-OMat, relaxations of a supercell with a vacancy (127 atoms, 2 defect positions): 6.4 min on 16 vCPUs (AMD EPYC).", "r²SCAN+U relaxation in a fixed cell, 25 runs (3 k-points, spin-polarised): from 3.2 min (127 atoms, 9 steps) to 29 min (127 atoms, 25 steps) on 16 vCPUs (AMD EPYC), summing to 3.4 h.", "r²SCAN+U single point, 8 runs (spin-polarised): from 16 s (64 atoms, 6 k-points) to 5.2 min (127 atoms, 15 k-points) on 16 vCPUs (AMD EPYC), summing to 28 min.", "r²SCAN+U relaxation in a fixed cell, with its SCF unconverged, 2 runs (127 atoms, 3 k-points, spin-polarised): 17 min and 36 min (4 steps) on 16 vCPUs (AMD EPYC).", "r²SCAN+U relaxation in a fixed cell, 2 runs (127 atoms, 3 k-points, spin-polarised): 2.1 h (14 steps) and 3.7 h (19 steps) on 32 vCPUs (AMD EPYC).", "Together these used 263 vCPU-hours.", "Its runs, timed or not, include those on the perfect crystal, but not any shared ones behind its element's energy."]}}